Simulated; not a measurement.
{"formula": "La4Sn", "space_group": "Imma", "property": "optical response and colour of a metal", "method": {"name": "r²SCAN", "program": "dft", "known_error": "In our tests on 21 metals, its reflectance near 633 nm missed the measured one by 4 percentage points in the median, but by 19 to 28 in copper, TiN and AuAl₂, and in an earlier test by 38 in VN."}, "notes": ["The spectrum is that of independent particles, without local fields or spin–orbit coupling. The free electrons' damping isn't calculated, but taken as 0.1 eV. The transitions between bands are smeared by 0.1 eV, and their lifetimes, which would smooth peaks and dips, are left out.", "A reflectance is a flat surface's at normal incidence, and the colour is that of its mirror reflection in daylight. They and ε are means over polarisations. The film is free-standing and has that mean ε, and the sunlight is AM1.5G. The sphere is far smaller than the wavelength, and a value for a range is a mean over photon energy.", "r²SCAN misplaces the f levels of La, so the transitions from or to them are unreliable.", "The lowest plasmon is taken as the first energy at which ε₁ rises through zero with an ε₂ under 2, or under 5 if that zero is sharp. The strongest peak of energy loss can lie far higher. Over 8 eV ε₁ often grazes zero, so the plasmon can be many eV wide, and another zero could have counted. Its energy hasn't been tested against measurement."], "structure": {"cell": {"a": 5.372, "b": 7.004, "c": 17.203}, "sites": [["La", "4a", 0, 0, 0], ["La", "4e", 0, 0.25, 0.4039], ["La", "8h", 0, 0.023, 0.7989], ["Sn", "4e", 0, 0.25, 0.6082]], "relaxed_in": "r²SCAN", "starting_structure": "a calculated one from the Alexandria database"}, "values": {"unscreened_plasma_energy_of_free_electrons_eV": 2.51, "least_unscreened_plasma_energy_over_polarisations_eV": 2.07, "polarisation_of_plasmon_and_onset": "along b", "lowest_plasmon_eV": 10.02, "interband_onset_eV": null, "reflectance_percent": {"450 nm": 57, "550 nm": 61, "633 nm": 63, "650 nm": 63}, "permittivity_at_633_nm": {"ε1": -7.9, "ε2": 23}, "interband_ε2": {"0.5 eV": 97, "0.75 eV": 74, "1 eV": 51, "1.25 eV": 40, "1.5 eV": 32, "2 eV": 22, "3 eV": 13, "5 eV": 5.7}, "plasmonic_quality_−ε1/ε2_at_633_nm": 0.35, "colour_CIELAB": {"L*": 83, "a*": 0, "b*": 3, "C*": 3}, "sunlight_absorbed_by_an_opaque_piece_percent": 35, "daylight_through_a_10_nm_film_percent": 22, "width_of_hyperbolic_range_eV": 0.0, "absorption_of_a_small_sphere_in_water_um2_per_um3": {"400 to 700 nm": 16, "700 to 1350 nm": 4.0}, "mean_interband_ε2_from_800_to_2500_nm": 56}, "ground_state": {"method": "r²SCAN", "program": "dft", "energy_above_hull_meV_per_atom": 69, "magnetic_order": "none"}, "notes_on_the_results": {"notes": ["The free electrons' plasma energy is 2.51 eV (2.7 along a, 2.7 along b and 2.1 along c). The plasmon is given for light polarised along b, where the crystal conducts best. That polarisation's ε₁ first rises through zero at 0.38 eV, but with an ε₂ of 126 that is too damped to count as a plasmon. The lowest zero that is sharp, or has little loss, is the plasmon at 10.02 eV.", "For light polarised along b, the ε₂ of the transitions between bands is already over 1 at 0.3 eV, the lowest energy that is looked at, so no onset is given. A clear window, in which it stays under 1 just above the plasmon, is looked for only where the plasmon lies under 5 eV.", "The absorption of a small sphere of it in water has no strong, clear peak between 0.5 and 5 eV, but rises to 95 μm² per μm³ by 5 eV. The sphere's plasmon needs ε₁ near −3.5 and a small ε₂.", "From 0.3 eV, the lowest energy that is looked at, to 0.87 eV, ε₁ is negative for one polarisation and positive for another. But to count as hyperbolic it has to be larger in size than ε₂ in both, and no such range is 0.05 eV wide. Within that stretch it comes nearest at 0.30 eV, where ε is −31 + 172i along a, −23 + 151i along b and 24 + 130i along c."]}, "run_times": {"this_property": ["r²SCAN single point with independent-particle optics (10 atoms, 200 k-points, 100-point k-mesh for the optics, 243 bands, k·p interpolation between the k-points): 3.5 min on 4 vCPUs (Intel Xeon)."]}}